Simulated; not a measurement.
{"formula": "CaCuF4", "space_group": "I4/mcm", "property": "band gap and magnetic moments under pressure", "method": {"name": "r²SCAN, from cells of slightly less and more volume with the shape and atoms relaxed, at 0 K", "program": "dft", "known_error": "In our tests of r²SCAN on nine mostly stiff crystals without moments, the gap's dE/d ln V was on average 1.0 eV from the measured one and its dE/dP 7 meV per GPa, though a soft crystal's error per GPa can be many times that, and those tests say nothing of a magnet's slopes."}, "notes": ["The remaining notes are on the crystal's structure and ground state.", "r²SCAN can choose the wrong magnetic order, or give one to a crystal that really has none."], "caution": "Some of these results are doubtful; see the notes after them.", "structure": {"cell": {"a": 5.388, "c": 10.293}, "sites": [["Ca", "4a", 0, 0, 0.25], ["Cu", "4d", 0, 0.5, 0], ["F", "16l", 0.1787, 0.6787, 0.1278]], "relaxed_in": "r²SCAN", "starting_structure": "a measured one from the Crystallography Open Database"}, "values": {"gap_slope_with_pressure_meV_per_GPa": -1.1, "gap_slope_with_log_volume_eV": 0.1, "least_direct_gap_slope_with_log_volume_eV": 0.03, "log_moment_slope_with_log_volume": 0.05, "hydrostatic_bulk_modulus_GPa": 86.8}, "ground_state": {"method": "r²SCAN", "program": "dft", "energy_above_hull_meV_per_atom": 0, "band_gap_eV": 2.34, "magnetic_order": "antiferromagnetic"}, "notes_on_the_results": {"notes": ["With 2% less and more volume (steps of 0.02 in ln V), and the shape and atoms relaxed, in the same magnetic order, the pressure changes by +1.83 and −1.64 GPa, which is a bulk modulus of 86.8 GPa. Each 1% of volume changes a by 0.39% and c by 0.22%.", "The r²SCAN gap changes by −1 meV when squeezed and by +3 meV when stretched, so dE/d ln V is 0.10 eV and dE/dP is −1.1 meV per GPa. The two sides differ, so that slope is rough.", "The least direct gap changes by +1 meV when squeezed and by +2 meV when stretched, so its dE/d ln V is 0.03 eV and its dE/dP is −0.4 meV per GPa. The two sides differ, so that slope is rough.", "The integral of the spin density's size, which is 0.18 μB per atom, changes by −0.10% when squeezed and by +0.10% when stretched, so d ln m/d ln V is 0.05.", "A slope of under 1 eV in the volume is within the method's error, so even its sign is unsure.", "The remaining notes are on the crystal's structure and ground state.", "Without a U, the gap in r²SCAN of a compound with moments on an open d shell can be several times too narrow."]}, "run_times": {"this_property": ["r²SCAN relaxation in a fixed cell, 5 runs (24 atoms, 128 k-points, spin-polarised): from 8 s (1 step) to 29 s (4 steps) on 16 vCPUs (AMD EPYC), summing to 79 s.", "r²SCAN single point with band energies, 3 runs (24 atoms, 128 k-points, bands at 15 k-points, spin-polarised): 13 to 19 s each on 16 vCPUs (AMD EPYC), summing to 45 s.", "Together these used 33 vCPU-minutes."]}}